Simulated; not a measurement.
{"formula": "Y2MgFeC", "space_group": "P4/mmm", "property": "plasma frequency and Fermi velocity", "method": {"name": "r²SCAN", "program": "The DFT code and BoltzTraP2 26.3.1", "known_error": "In our tests on 28 metals, its plasma frequencies missed the measured ones by 13% in the median and were mostly too high, most of all in the magnets Fe and FeSn, at 1.7 and 2.6 times the measured."}, "notes": ["BoltzTraP2 interpolated the bands from 1710 irreducible k-points. The sums over the Fermi surface are at 300 K, without spin–orbit coupling. The plasma frequency is Drude's, unscreened. All electrons are taken to have one mean free path λ, which isn't calculated. Correlations that make electrons heavier are left out.", "These are the figures of the magnetic order that is given, and can change much with that order.", "The remaining notes are on the crystal's structure and ground state.", "r²SCAN puts the magnetic metals Cr, Fe and Co too low in energy beside many of their compounds, so one that has been made can seem unstable, most of all where that element is among its competing phases.", "r²SCAN can give a metal moments that are too large, or that the real one lacks, and can choose the wrong order."], "structure": {"cell": {"a": 5.069, "c": 3.791}, "sites": [["Y", "2e", 0, 0.5, 0.5], ["Mg", "1a", 0, 0, 0], ["Fe", "1c", 0.5, 0.5, 0], ["C", "1d", 0.5, 0.5, 0.5]], "relaxed_in": "r²SCAN", "starting_structure": "a calculated one from the Open Quantum Materials Database"}, "values": {"plasma_frequency_eV": 2.41, "rms_fermi_velocity_1e5_m_per_s": 2.5, "resistivity_times_mean_free_path_1e-16_ohm_m2": 23.2, "lowest_plasma_frequency_eV": 2.01, "highest_plasma_frequency_eV": 2.59, "resistivity_times_mean_free_path_along_best_axis_1e-16_ohm_m2": 20.0, "resistivity_times_mean_free_path_along_worst_axis_1e-16_ohm_m2": 34.0}, "ground_state": {"method": "r²SCAN", "program": "dft", "energy_above_hull_meV_per_atom": 57, "magnetic_order": "antiferromagnetic"}, "notes_on_the_results": {"notes": ["The plasma frequency is 2.59 eV in the ab plane and 2.01 along c, with a root mean square of 2.41. On their own k-mesh, these sums have 0.69 states per eV and atom at the Fermi level.", "The resistivity times λ is 20.0 × 10⁻¹⁶ Ω m² in the ab plane and 34.0 along c, with a harmonic mean of 23.2."]}, "run_times": {"this_property": ["r²SCAN single point with band energies, 10 runs (10 atoms, 512 k-points, spin-polarised): from 14 s (bands at 50 k-points) to 69 s (bands at 855 k-points) on 16 vCPUs (AMD EPYC), summing to 5.5 min.", "BoltzTraP2, band interpolation and Boltzmann transport, 5 runs (10 atoms, 12 bands): from 4 s (50 irreducible k-points) to 30 s (1,710 irreducible k-points) on 4 vCPUs (AMD EPYC), summing to 52 s.", "Together these used 91 vCPU-minutes."]}}